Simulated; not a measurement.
{"formula": "C7H13ClN2O", "space_group": "P-1", "property": "Bader charges", "method": {"name": "r²SCAN+rVV10, with Bader's analysis of the density", "program": "our DFT code", "known_error": "In our tests on over 100 crystals, our DFT code's and VASP's mean charges of an element differed by 0.01 e in the median, and by about 0.3 e at most, in perchlorates, where our DFT code's match a calculation with all the electrons."}, "notes": ["Sites are numbered by element in the order of the structure's list, and are given only where an element's atoms differ by 0.05 e or more.", "A Bader charge is not an oxidation state: in a salt it's usually smaller, and in an alloy it also counts how the atoms share the space.", "Our own script averages the atoms' charges, and gives any maximum of the density on a bond between two like atoms of a non-metal or metalloid to those atoms.", "The remaining notes are on the crystal's structure and ground state.", "In a crystal of molecules, the gap in r²SCAN+rVV10 was typically 35 to 45% narrower than by G₀W₀ in our tests."], "values": {"mean_charges_e": {"C": 0.19, "H": 0.15, "O": -0.81, "N": -0.88, "Cl": -0.75}, "charges_of_unlike_sites_e": {"C1": 0.25, "C2": -0.04, "C3": -0.03, "C4": 0.64, "C5": 0.02, "C6": 0.27, "C7": 0.24, "H1": 0.08, "H2": 0.09, "H3": 0.12, "H4": 0.48, "H5": 0.08, "H6": 0.05, "H7": 0.09, "H8": 0.08, "H9": 0.05, "H10": 0.09, "H11": 0.09, "H12": 0.07, "H13": 0.6, "N1": -1.1, "N2": -0.66}, "mean_basin_volumes_Å3": {"C": 9.1, "H": 5.5, "O": 15.1, "N": 12.5, "Cl": 35.2}}, "structure": {"cell": {"a": 6.61, "b": 6.881, "c": 9.798, "alpha": 89.18, "beta": 87.59, "gamma": 73.1}, "sites": [["C", "2i", 0.0409, 0.142, 0.3334], ["C", "2i", 0.1126, 0.2414, 0.0942], ["C", "2i", 0.0871, 0.748, 0.9354], ["C", "2i", 0.1518, 0.7171, 0.0748], ["C", "2i", 0.1928, 0.2065, 0.2349], ["C", "2i", 0.2478, 0.767, 0.8274], ["C", "2i", 0.3322, 0.7513, 0.5793], ["H", "2i", 0.0436, -0.0156, 0.3177], ["H", "2i", 0.0746, 0.1641, 0.4391], ["H", "2i", 0.0364, 0.6978, 0.1529], ["H", "2i", 0.1795, 0.5764, 0.6864], ["H", "2i", 0.2217, 0.2611, 0.0126], ["H", "2i", 0.2225, 0.3455, 0.2719], ["H", "2i", 0.2768, 0.7141, 0.4827], ["H", "2i", 0.2703, 0.9186, 0.8254], ["H", "2i", 0.3454, 0.0886, 0.2338], ["H", "2i", 0.3407, 0.9069, 0.5784], ["H", "2i", 0.4002, 0.6554, 0.8438], ["H", "2i", 0.4861, 0.6456, 0.5992], ["H", "2i", 0.4998, 0.7034, 0.2652], ["O", "2i", 0.3614, 0.6829, 0.247], ["N", "2i", 0.1797, 0.729, 0.6897], ["N", "2i", 0.3383, 0.7161, 0.1069], ["Cl", "2i", 0.2289, 0.2781, 0.6539]], "relaxed_in": "r²SCAN+rVV10", "starting_structure": "a measured one from the Crystallography Open Database"}, "ground_state": {"method": "r²SCAN+rVV10", "program": "our DFT code", "energy_above_hull_meV_per_atom": 234, "magnetic_order": "none"}, "notes_on_the_results": {"notes": ["The remaining notes are on the crystal's structure and ground state.", "Its volume ends 7% smaller than in the measured structure from which it began. The calculation leaves out thermal and zero-point expansion."]}, "run_times": {"this_property": ["Our DFT code, r²SCAN+rVV10 single point with Bader charges (48 atoms, 100 k-points): 23 s on 16 vCPUs (AMD EPYC)."]}}